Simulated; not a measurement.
{"formula": "Ba2MoO3F4", "space_group": "Cc", "property": "band gap", "method": {"name": "HSE06, without phonons or spin–orbit coupling, but for the values that name the coupling", "program": "dft"}, "notes": ["Coordinates of k are in the reciprocal axes of the conventional cell."], "structure": {"cell": {"a": 11.421, "b": 9.428, "c": 7.198, "beta": 126.12}, "sites": [["Ba", "4a", 0, 0.1163, 0], ["Ba", "4a", 0.2072, 0.3214, 0.6803], ["Mo", "4a", 0.3839, 0.0343, 0.5581], ["O", "4a", 0.0587, 0.4085, 0.1787], ["O", "4a", 0.2834, 0.1823, 0.394], ["O", "4a", 0.3688, 0.061, 0.795], ["F", "4a", 0.0011, 0.1519, 0.3771], ["F", "4a", 0.1858, 0.0817, 0.8896], ["F", "4a", 0.3176, 0.464, 0.059], ["F", "4a", 0.4613, 0.1675, 0.1899]], "relaxed_in": "r²SCAN", "starting_structure": "a calculated one from the Materials Project"}, "values": {"band_gap_eV": 4.7, "gap_type": "direct", "valence_top_at": "zone-boundary point k = (0, 1, 0)", "conduction_bottom_at": "zone-boundary point k = (0, 1, 0)", "least_direct_gap_eV": 4.7, "band_gap_with_spin_orbit_eV": 4.69}, "ground_state": {"method": "r²SCAN", "program": "dft", "energy_above_hull_meV_per_atom": 0, "band_gap_eV": 3.64, "magnetic_order": "none"}, "notes_on_the_results": {"notes": ["The gap with spin–orbit coupling is HSE06's, less the 0.01 eV that the coupling takes from the gap in r²SCAN on this structure."], "on_the_method": {"known_error": "In our tests on 35 oxides of early transition metals to which it gave over 4 eV, HSE06's gap was always wider than the measured one, mostly an edge of absorption, by 1.0 eV on average."}}, "run_times": {"this_property": ["HSE06 single point with band energies (20 atoms, 18 k-points, bands at 4 k-points): 75 s on 16 vCPUs (Intel Xeon).", "r²SCAN+SOC single point with band energies (20 atoms, 32 k-points, with a search for the band edges over many further k-points): 59 s on 16 vCPUs (AMD EPYC).", "Together these used 36 vCPU-minutes.", "Of these, the runs added for a study of the band edges with spin–orbit coupling (methods run: r²SCAN+SOC) used 16 vCPU-minutes.", "A calculation may also rest on runs that weren't added for it."]}}